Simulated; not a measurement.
{"formula": "V2CS", "space_group": "P6_3/mmc", "property": "relaxed structure and formation energy", "method": {"name": "r²SCAN", "program": "dft", "known_error": "On magnetic metals in our tests, it missed measured formation enthalpies by 0.08 eV per atom and volumes by 2% on average. Its competing phases and elements may have used any of our builds. Put on one zero, their energies agreed within 0.13 meV per atom in nine of ten, but about one magnetic run in fifty ended in another state."}, "notes": ["A learned potential took the relaxation's first steps, and DFT finished it. No distortion of lower symmetry was looked for, except any that an order of spins or orbitals brings, so the crystal may be unstable against one.", "The hull is built from a list of measured and predicted phases of these elements, in the same method. Most of those were relaxed by a learned potential and then loosely by DFT, which in a few left the potential's cell as it was.", "In our tests the cohesive energies of 22 transition metals missed by 0.4 eV per atom on average, and a compound carries its elements' errors in proportion.", "The states at the Fermi level are averaged over about 0.1 eV.", "The formation energy is relative to bcc V, graphite and orthorhombic S₈.", "Our list of phases has no other structure of this formula, so none was compared."], "caution": "Some of these results are doubtful; see the notes after them.", "structure": {"cell": {"a": 3.13, "c": 10.642}, "sites": [["V", "4f", "1/3", "2/3", 0.5934], ["C", "2a", 0, 0, 0], ["S", "2c", "1/3", "2/3", 0.25]], "relaxed_in": "r²SCAN", "before_relaxation": {"source": "a calculated one, made by putting other elements into a structure from the Materials Project or the Crystallography Open Database and relaxing it with the learned potential PET-OMat", "space_group": "P6_3/mmc", "cell": {"a": 3.119, "c": 10.706}, "sites": [["V", "4f", "1/3", "2/3", 0.5943], ["C", "2a", 0, 0, 0], ["S", "2c", "1/3", "2/3", 0.25]]}}, "values": {"formation_energy_eV_per_atom": -0.847, "energy_above_hull_meV_per_atom": 116, "cohesive_energy_eV_per_atom": 5.82, "band_gap_eV": 0.0, "states_at_fermi_level_per_eV_per_atom": 0.68, "unenhanced_sommerfeld_coefficient_mJ_per_K2_per_mol_of_atoms": 1.59, "density_g_per_cm3": 5.37, "volume_Å3_per_atom": 11.29, "magnetic_order": "antiferromagnetic", "kind_of_order_is_decided_in_this_method": false, "net_moment_μB_per_formula_unit": 0.0, "dimensions_of_bonding": 3, "is_polar": false, "nearest_neighbours_Å": {"V–C": 2.06, "V–S": 2.46}, "neighbours": {"V": "3 C at 2.06 Å, 3 S at 2.46 Å and 10 V (3 at 2.69, 6 at 3.13 and 1 at 3.33 Å) [VC₃S₃ octahedron, angles 79 to 99°]", "C": "6 V at 2.06 Å", "S": "6 V at 2.46 Å"}, "lowest_mixture_of_other_formulas": [{"formula": "VS", "space_group": "P6_3/mmc", "share_of_atoms": 0.5, "formation_energy_eV_per_atom": -1.319, "structure_is_from": "the Materials Project"}, {"formula": "V6C5", "space_group": "P3_112", "share_of_atoms": 0.458, "formation_energy_eV_per_atom": -0.662, "structure_is_from": "the Materials Project"}, {"formula": "C", "share_of_atoms": 0.042}], "energy_above_that_mixture_meV_per_atom": 116}, "notes_on_the_results": {"notes": ["Through its 3 C and 3 S, V shares a face with 1 V, edges with 9 V, and corners with 9 V (V–C/S–V 137 to 180°).", "The magnetic order is undecided, since the lowest states are too close to rank with confidence. DFT often gives a metal weak moments that the real one lacks, so this one's may not be real."]}, "run_times": {"relaxation_and_ground_state": ["r²SCAN single point, 11 runs (8 atoms): from 8 s (192 k-points, spin-polarised) to 36 s (1,280 k-points, spin-polarised) on 4 vCPUs (AMD EPYC), summing to 2.8 min.", "r²SCAN single point, 4 runs (16 atoms, 288 k-points, spin-polarised, light settings): 10 to 17 s each on 16 vCPUs (AMD EPYC), summing to 51 s.", "r²SCAN relaxation, 2 runs (8 atoms, 576 k-points): 14 s (6 steps) and 14 s (5 steps) on 4 vCPUs (AMD EPYC).", "r²SCAN relaxation, 2 runs (8 atoms, 1,280 k-points): 10 s (5 steps) and 18 s (spin-polarised, 6 steps) on 16 vCPUs (AMD EPYC).", "r²SCAN single point with band energies (8 atoms, 1,280 k-points, bands at 212 k-points, spin-polarised): 15 s on 16 vCPUs (AMD EPYC).", "Together these used 38 vCPU-minutes."]}}